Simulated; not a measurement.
{"formula": "Sr6Y2Al4O15", "space_group": "C2", "property": "lattice thermal conductivity", "of": {"temperature_K": 600}, "method": {"name": "the phonons' Boltzmann equation with three-phonon, four-phonon and isotope scattering, and wave-like tunnelling between branches, on forces from r²SCAN", "program": "The DFT code, phono3py 4.13 and FourPhonon 1.3, with our own scripts for the force constants", "known_error": "In our tests near 300 K, some in PBEsol, crystals that were too anharmonic for this method or had imaginary modes came out at 0.3 to 4 times the measured value."}, "notes": ["The crystal is taken as perfectly ordered, and any mixing of its elements on one kind of site, as in a solid solution, would usually lower the conductivity, and greatly if their masses differ widely.", "An element's sites are numbered in the order in which the structure lists them.", "Wavevectors q are in the reciprocal axes of the conventional cell.", "The remaining notes are on the crystal's structure and ground state.", "The gap in r²SCAN is typically 20 to 30% too narrow, by our tests."], "caution": "Some of these results are doubtful; see the notes after them.", "structure": {"cell": {"a": 17.579, "b": 5.732, "c": 7.698, "beta": 90.75}, "sites": [["Sr", "2a", 0, 0, 0], ["Sr", "2b", 0, 0.9354, 0.5], ["Sr", "4c", 0.1591, 0.5645, 0.9672], ["Sr", "4c", 0.1733, 0.5452, 0.5043], ["Y", "4c", 0.157, 0.0405, 0.2463], ["Al", "4c", 0.013, 0.5006, 0.2267], ["Al", "4c", 0.1907, 0.0522, 0.7561], ["O", "2a", 0, 0.5041, 0], ["O", "4c", 0.0432, 0.216, 0.272], ["O", "4c", 0.0706, 0.6139, 0.6918], ["O", "4c", 0.0883, 0.7041, 0.2589], ["O", "4c", 0.1371, 0.0327, 0.9482], ["O", "4c", 0.1591, 0.0401, 0.5372], ["O", "4c", 0.2399, 0.3199, 0.7668], ["O", "4c", 0.2394, 0.3292, 0.227]], "relaxed_in": "r²SCAN", "starting_structure": "a calculated one from the Materials Project"}, "values": {"conductivity_W_per_m_K": null}, "ground_state": {"method": "r²SCAN", "program": "dft", "energy_above_hull_meV_per_atom": 0, "magnetic_order": "none"}, "notes_on_the_results": {"notes": ["The conductivity isn't settled, since at 600 K the calculated widths of its phonons are on average 15.4% of their frequencies, counting none as over 100%, and we trust this perturbation theory only up to 8%. Without four-phonon scattering, whose calculated rates are unsure once they are so high, the mean width would be 8.0%. The fitted force constants give no imaginary phonon.", "The solution itself came to 1.00 W/(m K), as a mean over directions. That and the figures below may be far off, and count as no values. In our tests, crystals that were too anharmonic mostly came out at 0.4 to 0.9 times their measured conductivities, but CuI at 4 times. The force constants were fitted to the forces in 142 randomly displaced supercells, with Born charges found by perturbation theory with r²SCAN.", "By direction, the solution came to 1.00 W/(m K) along a, 0.96 along b and 1.06 along c, and its principal values are 0.96, 0.97 and 1.09. The lowest lies along b.", "The heat capacity is 2.67 MJ/(m³ K). In displacements as large as classical thermal motion's, the cubic forces are 21% of the harmonic ones. The strongest bonds set that figure, which says little of a loosely held atom. Over all the modes, most of which carry little heat, the phonons' widths are on average 15.4% of their frequencies, and would be 8.0% without four-phonon scattering. Four-phonon collisions make 34% of the scattering of those that carry the heat.", "Half of the heat is carried by phonons below 68 cm⁻¹, and nine tenths below 469, in a spectrum that reaches 927 and whose widest gap runs from 556 to 685. Half is carried by free paths of over 0.63 nm, in modes that hold 0.86% of the heat capacity. Half is carried by phonons that are faster than 2.0 km/s, and half by those that live longer than 0.37 ps. These medians follow whichever modes still carry the heat, so more scattering can raise them.", "By frequency, in steps of 100 cm⁻¹ from zero, the shares of the heat are 54, 10, 10, 8, 10, 1, 0 and 4%, with 2% above 800. By branch, counted from the lowest at each wavevector, the first 6 carry 12, 31, 6, 1, 1 and 2%, and the other 75 together 48%.", "These are the 8 modes with the largest shares of the heat on this mesh of 210 wavevectors, each with its number of equivalent wavevectors, its frequency, speed and lifetime, and their joint share: branch 2 at q = (1/3, 0, 0), ×2, 24 cm⁻¹, 3.7 km/s, 7.5 ps, 6.3%; branch 2 at q = (0, 1/7, 0), ×2, 29 cm⁻¹, 3.3 km/s, 5.6 ps, 5.5%; branch 2 at q = (0, 0, 1/5), ×2, 32 cm⁻¹, 3.5 km/s, 4.0 ps, 4.7%; branch 1 at q = (1/3, 0, 0), ×2, 22 cm⁻¹, 3.3 km/s, 6.2 ps, 4.1%; branch 3 at q = (1/3, 0, 0), ×2, 38 cm⁻¹, 5.8 km/s, 1.9 ps, 3.8%; branch 2 at q = (1/3, 0, 1/5), ×2, 38 cm⁻¹, 3.3 km/s, 3.3 ps, 2.6%; branch 2 at q = (0, 1/7, 1/5), ×4, 42 cm⁻¹, 3.0 km/s, 1.7 ps, 2.4%; branch 2 at q = (1/3, 0, −1/5), ×2, 37 cm⁻¹, 3.2 km/s, 2.9 ps, 2.3%. The modes nearest Γ also stand for the longer waves that the mesh misses, so their shares, and those of the lowest frequencies, depend on the mesh. The four-phonon rates are sampled at random, so the lifetime and share of a mode that is scattered mostly that way can be far off.", "It would be 14% higher without four-phonon scattering, the same with one isotope of each element, and the same by relaxation times, which treat every collision as resisting the flow. Tunnelling between modes gives 78% of it, or 0.78 W/(m K), which is left out of the shares of the heat above. Our own correction for the longest sound waves, which phono3py's mesh samples poorly, gives 3% of the conductivity. In grains of 100 nm, whose walls scatter every phonon, it is 0.99 W/(m K), or 99% as much. Of the heat in those grains, tunnelling aside, half is carried below 88 cm⁻¹ and nine tenths below 477, and the lowest three branches carry 46%. With the bulk crystal's tunnelling, the conductivity within such a grain is 0.97 W/(m K) along a, 0.95 along b and 1.05 along c. Tunnelling isn't calculated again for the mean values without four-phonon scattering, with one isotope of each element and in grains, but is held at 0.78 W/(m K).", "By the fitted force constants, the lowest optical mode at Γ is 59 cm⁻¹, moving the atoms mostly along b, with 91% of its kinetic energy on Sr (69% on Sr4 and 17% on Sr1); and the lowest mode of the waves that double the cell, at the zone-boundary point q = (1, 0, 0), is 45 cm⁻¹, moving the atoms mostly along b, with 78% of its kinetic energy on Sr (62% on Sr4) and 12% on Y.", "At 600 K its phonons are strongly damped. Heat then also shifts their frequencies, which is left out, and can change the value by a third or more.", "A separate calculation of its harmonic spectrum, by frozen waves, found no imaginary mode at its own wavevectors."]}, "run_times": {"this_property": ["Drawing of randomly displaced supercells: 5 s on 4 vCPUs (Intel Xeon).", "r²SCAN single point, 138 runs: from 10 s (81 atoms, 3 k-points) to 50 s (135 atoms, 6 k-points) on 16 vCPUs (AMD EPYC), summing to 47 min.", "r²SCAN single point, 8 runs (81 atoms, 2 k-points): 17 to 28 s each on 4 vCPUs (AMD EPYC), summing to 3.3 min.", "r²SCAN DFPT permittivity and Born charges with their ground state (27 atoms, 24 k-points, further k-points of its own for the field's response): 22 s on 16 vCPUs (AMD EPYC).", "phono3py and FourPhonon, phonon Boltzmann transport with three-phonon scattering and randomly sampled four-phonon processes, after a fit of force constants to given forces (27 atoms, 210 three-phonon q-points): 21 min on 16 vCPUs (AMD EPYC).", "Together these used 18 vCPU-hours."]}}